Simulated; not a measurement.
{"formula": "Cr3FeP4", "space_group": "Pm", "property": "magnetic ground state among collinear orders", "method": {"name": "r²SCAN", "program": "dft", "known_error": "On metals of V to Ni other than oxides and halides in our tests, it told rightly whether a magnet has a net moment or is an antiferromagnet in 82 of 96, made strong magnets' net moments 14% too large on average, and gave moments to 13 of 22 that have no magnetic order. Its competing phases and elements may have used any of our builds. Put on one zero, their energies agreed within 0.13 meV per atom in nine of ten, but about one magnetic run in fifty ended in another state."}, "notes": ["The moments are spins alone, and a site's is that within a sphere whose radius is about 0.4 of its atom's shortest bond.", "A label such as Cr1 counts that element's sites, in the structure's order.", "The polarisation is averaged over about 0.1 eV.", "Moments that are too large can reverse the polarisation's sign, as they do in iron.", "r²SCAN puts the magnetic metals Cr, Fe and Co too low in energy beside many of their compounds, so one that has been made can seem unstable, most of all where that element is among its competing phases.", "In our tests r²SCAN made most magnetic metals' net moments too large, a few by over half. A weak moment can be several times too large, and even a large one may not be real."], "caution": "Some of these results are doubtful; see the notes after them.", "structure": {"cell": {"a": 5.241, "b": 3.388, "c": 5.878, "beta": 90.27}, "sites": [["Cr", "1a", 0, 0, 0], ["Cr", "1a", 0.4981, 0, 0.911], ["Cr", "1b", 0.0174, 0.5, 0.4057], ["Fe", "1b", 0.5132, 0.5, 0.4979], ["P", "1a", 0.331, 0, 0.2915], ["P", "1a", 0.7994, 0, 0.6212], ["P", "1b", 0.2044, 0.5, 0.7766], ["P", "1b", 0.6925, 0.5, 0.1362]], "relaxed_in": "r²SCAN", "starting_structure": "a calculated one from the Open Quantum Materials Database"}, "values": {"magnetic_order": "ferrimagnetic", "kind_of_order_is_decided_in_this_method": false, "net_moment_μB_per_formula_unit": 2.37, "magnetisation_T": 0.26, "site_moments_μB": {"Cr1": -2.18, "Cr2": 2.09, "Cr3": 2.33, "Fe": 0.1, "P1": -0.07, "P2": -0.07, "P3": -0.03, "P4": -0.05}, "spin_polarisation_at_fermi_level_percent": 46, "list_of_orders": [{"order": "the ground state's order (spins opposed in all of the Cr1–Cr2 pairs at 2.67 Å and all of the Cr1–Cr3 pairs at 2.93 Å)", "energy_meV_per_magnetic_atom": -65}, {"order": "spins opposed in none of the Cr3–Fe pairs at 2.65 Å, half of the Cr1–Cr2 pairs at 2.67 Å and all of the Cr1–Cr3 pairs at 2.93 Å (0.3 μB on Fe)", "energy_meV_per_magnetic_atom": -1.1}, {"order": "parallel spins (0.6 μB on Fe)", "energy_meV_per_magnetic_atom": 0}, {"order": "spins opposed in all of the Cr3–Fe pairs at 2.65 Å, half of the Cr1–Cr2 pairs at 2.67 Å and all of the Cr1–Cr3 pairs at 2.93 Å (0.9 μB on Fe)", "energy_meV_per_magnetic_atom": 15.3}]}, "ground_state": {"method": "r²SCAN", "program": "dft", "energy_above_hull_meV_per_atom": 58}, "notes_on_the_results": {"notes": ["By their coarse meshes of k-points, the list's energies can be several meV off.", "The magnetic order is undecided, since the lowest states are too close to rank with confidence. One of them has opposed spins and no net moment, and the values are for another. Spins are opposed in all of the Cr1–Cr2 pairs at 2.67 Å and in all of the Cr1–Cr3 pairs at 2.93 Å.", "This is the lowest state found from 57 collinear starts. The list's distances and energies, per Cr, are from rougher runs with fewer k-points, on one structure close to the final one. With the two compared states relaxed and with the full k-points, this state lies 9.8 meV per Cr below parallel spins. The list leaves out further states, from +43 up."]}}